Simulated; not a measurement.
{"formula": "TlHg2InCl4", "space_group": "P1", "property": "electric field gradients and quadrupole couplings", "method": {"name": "r²SCAN+rVV10", "program": "dft", "known_error": "These runs use's own PAW data, which differ from the ground state's."}, "notes": ["The gradients are for atoms at rest. Vzz is the tensor's principal value of largest size. A coupling is the size of eQVzz/h, for the isotope's tabulated quadrupole moment Q (Stone, IAEA, INDC(NDS)-0833, 2021). A site's number counts its element's sites in the structure's order.", "Spin–orbit coupling is left out, which can move the gradients at and beside Tl, Hg and In. In our tests it moved some heavy elements' by next to nothing, and Bi's in Bi₂Se₃ by over half.", "The remaining notes are on the crystal's structure and ground state.", "Without spin–orbit coupling, the gap in r²SCAN+rVV10 of a halide of Tl or Pb is typically about 10% too narrow."], "caution": "Some of these results are doubtful; see the notes after them.", "structure": {"cell": {"a": 5.826, "b": 6.582, "c": 6.97, "alpha": 80.75, "beta": 62.85, "gamma": 86.77}, "sites": [["Tl", "1a", 0, 0, 0], ["Hg", "1a", 0.2279, 0.6839, 0.6491], ["Hg", "1a", 0.7921, 0.8408, 0.5157], ["In", "1a", 0.3658, 0.4283, 0.1439], ["Cl", "1a", 0.3332, 0.207, 0.4576], ["Cl", "1a", 0.4765, 0.7843, 0.0914], ["Cl", "1a", 0.6349, 0.2895, 0.8216], ["Cl", "1a", 0.9334, 0.4401, 0.1862]], "relaxed_in": "r²SCAN+rVV10", "starting_structure": "a calculated one from the Alexandria database"}, "values": {"sites": {"Tl": {"Vzz_1e21_V_per_m2": -12.0, "asymmetry": 0.64}, "Hg1": {"Vzz_1e21_V_per_m2": -7.75, "asymmetry": 0.8, "Vzz_axis": "along a", "isotope": "201Hg", "quadrupole_coupling_size_MHz": 72.5, "highest_NQR_line_MHz": 40.0}, "Hg2": {"Vzz_1e21_V_per_m2": -9.08, "asymmetry": 0.52, "Vzz_axis": "along a", "isotope": "201Hg", "quadrupole_coupling_size_MHz": 85.0, "highest_NQR_line_MHz": 44.4}, "In": {"Vzz_1e21_V_per_m2": 5.46, "asymmetry": 0.65, "isotope": "115In", "quadrupole_coupling_size_MHz": 102, "highest_NQR_line_MHz": 16.4}, "Cl1": {"Vzz_1e21_V_per_m2": 18.2, "asymmetry": 0.15, "isotope": "35Cl", "quadrupole_coupling_size_MHz": 36.0, "highest_NQR_line_MHz": 18.0}, "Cl2": {"Vzz_1e21_V_per_m2": 14.9, "asymmetry": 0.15, "isotope": "35Cl", "quadrupole_coupling_size_MHz": 29.4, "highest_NQR_line_MHz": 14.8}, "Cl3": {"Vzz_1e21_V_per_m2": 16.0, "asymmetry": 0.11, "isotope": "35Cl", "quadrupole_coupling_size_MHz": 31.6, "highest_NQR_line_MHz": 15.8}, "Cl4": {"Vzz_1e21_V_per_m2": 14.5, "asymmetry": 0.3, "isotope": "35Cl", "quadrupole_coupling_size_MHz": 28.6, "highest_NQR_line_MHz": 14.5}}}, "ground_state": {"method": "r²SCAN+rVV10", "program": "dft", "energy_above_hull_meV_per_atom": 110, "magnetic_order": "none"}, "notes_on_the_results": {"notes": ["We haven't compared a gradient at Tl, Hg1 and Hg2 with measurement, so the known error doesn't cover it.", "Where the asymmetry is near 1, Vzz's sign and axis say little.", "The remaining notes are on the crystal's structure and ground state.", "The crystal's relaxation moved far from the starting structure."]}, "run_times": {"this_property": ["r²SCAN+rVV10 single point with electric field gradients (8 atoms, 180 k-points): 68 s on 4 vCPUs (Intel Xeon)."]}}